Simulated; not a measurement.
{"series": "Loss of an alkene from NEt2 in Ga(NEt2)Z2, in the gas", "what_changes": "the ligand Z, which stays", "about": "These values are gathered from the members' own records, and the series may have further members that aren't given here. A pair of members is compared in the methods that have both. The methods disagree on it if two put it in opposite orders, each by more than any stated margin, and it's otherwise too close to tell if one is within that margin. Signs are counted likewise. A percentage is null where the mean size is within the margin. Agreement between methods doesn't show that they're right.", "quantities": [{"quantity": "the reaction's enthalpy at 298 K, in kJ/mol", "methods_and_checks": ["Single points, in Gaussian bases, on PBE0-D3(BJ) structures, with shared vibrational and spin–orbit terms. CCSD(T) is in a triple-zeta basis, with MP2's correction to quadruple zeta. A member may never have been made. The check that follows covers only the members that are marked as within it. On 16 measured enthalpies of reductive elimination (of H2, CH4, SiH4 or a halogen, mostly from groups 13 and 14), ωB97M-V is off by a mean of 11 kJ/mol (3.7%), and passes the marks that were set beforehand."], "members": [{"member": "GaH2(NEt2) (Z = H)", "ωB97M-V": 72.3, "PBE0-D3(BJ)": 86.1, "r²SCAN-D4": 77.5, "ωB97M(2)": 75.7, "CCSD(T)": 71.4}, {"member": "GaMe2(NEt2) (Z = Me)", "ωB97M-V": 73.4, "PBE0-D3(BJ)": 86.4, "r²SCAN-D4": 77.9, "ωB97M(2)": 76.2, "CCSD(T)": 71.7}, {"member": "GaCl2(NEt2) (Z = Cl)", "ωB97M-V": 75.6, "PBE0-D3(BJ)": 89.2, "r²SCAN-D4": 80.4, "ωB97M(2)": 79.1, "CCSD(T)": 74.3}, {"member": "Ga(NEt2)3 (Z = NEt2, diethylamido)", "ωB97M-V": 75.5, "PBE0-D3(BJ)": 88.2, "r²SCAN-D4": 80.0, "ωB97M(2)": 77.2, "CCSD(T)": 71.6}], "agreement": {"margin": 4.0, "all methods": {"on_each_member's_sign": {"agree": 4, "disagree": 0}, "on_each_pair's_order": {"agree": 0, "disagree": 0, "too_close_to_tell": 6}}, "PBE0-D3(BJ) against ωB97M-V": {"on_each_member's_sign": {"agree": 4, "disagree": 0}, "on_each_pair's_order": {"agree": 0, "disagree": 0, "too_close_to_tell": 6}, "mean_difference": 13.3, "mean_absolute_difference_as_percent_of_the_mean_size": 17.9, "mean_absolute_difference_in_changes_between_members_as_percent_of_their_mean_size": null}, "r²SCAN-D4 against ωB97M-V": {"on_each_member's_sign": {"agree": 4, "disagree": 0}, "on_each_pair's_order": {"agree": 0, "disagree": 0, "too_close_to_tell": 6}, "mean_difference": 4.75, "mean_absolute_difference_as_percent_of_the_mean_size": 6.4, "mean_absolute_difference_in_changes_between_members_as_percent_of_their_mean_size": null}, "ωB97M(2) against ωB97M-V": {"on_each_member's_sign": {"agree": 4, "disagree": 0}, "on_each_pair's_order": {"agree": 0, "disagree": 0, "too_close_to_tell": 6}, "mean_difference": 2.85, "mean_absolute_difference_as_percent_of_the_mean_size": 3.8, "mean_absolute_difference_in_changes_between_members_as_percent_of_their_mean_size": null}, "CCSD(T) against ωB97M-V": {"on_each_member's_sign": {"agree": 4, "disagree": 0}, "on_each_pair's_order": {"agree": 0, "disagree": 0, "too_close_to_tell": 6}, "mean_difference": -1.95, "mean_absolute_difference_as_percent_of_the_mean_size": 2.6, "mean_absolute_difference_in_changes_between_members_as_percent_of_their_mean_size": null}}}, {"quantity": "the saddle point's enthalpy over the separate reactants at 298 K, in kJ/mol", "methods_and_checks": ["Single points, in Gaussian bases, on PBE0-D3(BJ) structures, with shared vibrational and spin–orbit terms. CCSD(T) is in a triple-zeta basis, with MP2's correction to quadruple zeta. A member may never have been made. The check that follows covers only the members that are marked as within it. A check on 9 measured activation energies (of β-hydride elimination from alkyls of B, Al and Ga, and of the decay of SiH4, Si2H6 and GeH4) missed its marks, as only 5 gave a saddle in PBE0. With ωB97M-V added for such saddles, 9 of the same cases give one, and ωB97M-V is off by a mean of 10 kJ/mol (6.3%), and most on Si2H6, whose saddle lies under its products. Its changes between like molecules are 83% off, and too few are clear for a verdict."], "members": [{"member": "GaH2(NEt2) (Z = H)", "note": "PBE0-D3(BJ) gave no saddle here that could be followed down to both sides, so for this barrier the structures and vibrations of the saddle and the reactants are ωB97M-V's.", "ωB97M-V": 295.7, "PBE0-D3(BJ)": 290.3, "r²SCAN-D4": 287.0, "ωB97M(2)": 301.0, "CCSD(T)": 299.8}, {"member": "GaMe2(NEt2) (Z = Me)", "ωB97M-V": 280.8, "PBE0-D3(BJ)": 272.4, "r²SCAN-D4": 268.3, "ωB97M(2)": 284.6, "CCSD(T)": 283.1}, {"member": "GaCl2(NEt2) (Z = Cl)", "ωB97M-V": 306.4, "PBE0-D3(BJ)": 287.0, "r²SCAN-D4": 274.4, "ωB97M(2)": 306.3, "CCSD(T)": 302.5}, {"member": "Ga(NEt2)3 (Z = NEt2, diethylamido)", "ωB97M-V": 268.0, "PBE0-D3(BJ)": 260.8, "r²SCAN-D4": 254.9, "ωB97M(2)": 268.9, "CCSD(T)": 267.4}], "agreement": {"margin": 4.0, "all methods": {"on_each_member's_sign": {"agree": 4, "disagree": 0}, "on_each_pair's_order": {"agree": 5, "disagree": 1}}, "PBE0-D3(BJ) against ωB97M-V": {"on_each_member's_sign": {"agree": 4, "disagree": 0}, "on_each_pair's_order": {"agree": 5, "disagree": 0, "too_close_to_tell": 1}, "mean_difference": -10.1, "mean_absolute_difference_as_percent_of_the_mean_size": 3.5, "mean_absolute_difference_in_changes_between_members_as_percent_of_their_mean_size": 33.2}, "r²SCAN-D4 against ωB97M-V": {"on_each_member's_sign": {"agree": 4, "disagree": 0}, "on_each_pair's_order": {"agree": 5, "disagree": 1}, "mean_difference": -16.6, "mean_absolute_difference_as_percent_of_the_mean_size": 5.8, "mean_absolute_difference_in_changes_between_members_as_percent_of_their_mean_size": 54.2}, "ωB97M(2) against ωB97M-V": {"on_each_member's_sign": {"agree": 4, "disagree": 0}, "on_each_pair's_order": {"agree": 6, "disagree": 0}, "mean_difference": 2.48, "mean_absolute_difference_as_percent_of_the_mean_size": 0.9, "mean_absolute_difference_in_changes_between_members_as_percent_of_their_mean_size": 14.7}, "CCSD(T) against ωB97M-V": {"on_each_member's_sign": {"agree": 4, "disagree": 0}, "on_each_pair's_order": {"agree": 5, "disagree": 0, "too_close_to_tell": 1}, "mean_difference": 0.475, "mean_absolute_difference_as_percent_of_the_mean_size": 0.9, "mean_absolute_difference_in_changes_between_members_as_percent_of_their_mean_size": 20.7}}}]}